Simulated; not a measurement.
{"film": "amorphous Ga₂O₃", "defect": "one added H", "series": "Added H atoms in amorphous Ga₂O₃, from site to site", "method": "Plane-wave PAW DFT in our DFT code, at the one k-point (¼, ¼, ¼) and at the film's own fixed lattice. r²SCAN found the structures, with the middle of a smooth cutoff at 330 eV in the searches and then at 540 eV. HSE06, DD-PBE0 and HISS are single points at those structures, at 510 eV. DD-PBE0 has 1/ε∞ = 0.307 of exact exchange, by the film's calculated ε∞, and HISS is a double range-separated hybrid. An even number of electrons was relaxed without spin, and then tested for a lower magnetic state in r²SCAN, but in the hybrids only at saddles with a narrow gap. \"HSE06, relaxed\" is no single point, but has each structure converged again in HSE06. At each charge DFT relaxed starting structures about the site, and for a full shell that stayed there a learned potential proposed more. The lowest form at the site was taken, which needn't be the lowest in the cell. Where hops were searched, it then settled, step by step, into any lower minimum that it reaches with its electrons kept, either over less than 0.2 eV or, if that minimum is no hop away, by a way no higher than its lowest hop. Values are for the settled form unless they say otherwise. H was searched throughout one sphere, of radius 3.5 Å about an O, so its forms lie at different places. At +1 it's a hydroxyl. At −1 it was searched as H⁻ on metal, and separately as a hydroxyl beside two electrons that metals trap within 4.2 Å of the H, and a level takes the lower of those in each method unless it says otherwise. That second search mostly began by drawing two metals together as the O between them made way. It had no learned potential, hops or settling, so how fast its form arises is unknown, and charge 0 wasn't started from it. A hop moves an O or H by over 1.5 Å to another site, or changes what an H is bonded to. It keeps any trapped electrons at every minimum and saddle on its way, and in r²SCAN has a barrier back of at least 0.15 eV. Its barrier is r²SCAN's highest saddle over the start, with no zero-point energy or correction for images. Where it has several, those within 0.1 eV of that one were tested too, and some lower ones, as where its prefactor is large. Its rate adds the waiting time over any of them that lengthens the wait by a quarter or more in some method. An untested one may still be the slowest. A rate is along that one way, and counts no time in any minimum but the start. A hop's end may fall further. A single hop may be undone, so these aren't the activation energies of diffusion. Climbing-image nudged elastic bands (NEBs) ran towards the likeliest neighbouring minima. A saddle was sought at each hump, and any that converged was relaxed down both sides, until saddles, or NEBs with no hump, joined the two ends, or a few rounds had run. The lowest hops found are given, with each sort of end in turn. Rates are from harmonic transition-state theory with quantum modes and no thermal expansion, times Skodje and Truhlar's tunnelling factor for a parabolic barrier. A prefactor is one saddle's rate divided by exp(−barrier/kT), so it includes the zero-point energy, which the barrier leaves out. Every method's rate has r²SCAN's prefactor, in which any other mode within 15 cm⁻¹ of zero counts as 15. The modes are the whole cell's, at the lower cutoff. Structures and charges are r²SCAN's. In, Ga and Zn count as bonded to O within 2.65, 2.35 and 2.5 Å, and to H within 2.45, 2.2 and 2.25. A bond to O is broken or made if it passes that by 0.15 Å on both sides. Coordinates are in Å from the O, the vacant site, the H or the middle of two H.", "film's_making": "The film is modelled by 8 cubic, periodic and stoichiometric cells of 180 atoms, with no surface and no hydrogen of their own. A learned potential cooled each from a melt, at 10 K/ps from 1,900 to 700 K, at no pressure. r²SCAN relaxed the cells to zero pressure, though a cube keeps a shear stress of about 1 GPa, and aged them: it put a vacancy (neutral, and +2) or a proton at each O, or a hydride beside each metal atom, relaxed, undid that and relaxed again, and kept any form that was over 0.04 eV lower with no O–O or metal–metal bond. A wider search can still find lower ones. A sputtered or ALD film isn't made so, and its structure may differ.", "known_errors": "At 34 sites r²SCAN's search was repeated with twice the effort and another seed. Of their 50 lowest barriers, 37 stayed within 0.05 eV. The rest moved by a median of 24%, and three several-fold, mostly as the defect began in another form. At the full cutoff and with opposite finite differences, 12 hops' r²SCAN prefactors moved by 0.08 of a decade (root mean square; 20%), but the harmonic approximation itself wasn't tested. Converged again in cells eight times as large, in r²SCAN at the lower cutoff, 61 barriers moved by 0.10 eV (root mean square; 12% of their mean), and most where the defect rearranges the film widely. Nine more had saddles whose filled level lay over r²SCAN's conduction edge or within 0.3 eV of it, and at least four of those ionised. Even with their electrons kept at the defect, the nine fell by 25% on average (17% in HSE06 at those structures), and two by over 75%. At the same structures, 31 r²SCAN barriers differed in VASP by 0.05 eV (root mean square; 6%). Against the RPA at the same structures, 36 barriers of defects with H were on average 12% lower in r²SCAN, and 7 to 8% in HSE06 and DD-PBE0, while HISS's scattered by 12%. For 24 of bare vacancies, the root mean square difference was 5% in HSE06 and DD-PBE0, 10% in r²SCAN and 14% in HISS. ", "lab_check": "We found no measurement of single hops in a film, or of H⁻'s, so only H⁺'s long-range diffusion was tested. For H⁺ in crystalline In₂O₃, HSE06's diffusivity at 450 °C was 6 times the measured one, within our bar of 30 times, but its activation energy was 44% (0.21 eV) too high, which misses our bar of 25%. In amorphous InGaZnO₄, HSE06's diffusivity (a geometric mean of eight cells) was off from four measured ones by a factor of 12 (from the logarithms' root mean square), within the bar of 30, being about 12 times too low at 100 °C and 19 times too high at 400. Its activation energy was 54% (0.44 eV) over the slope through those four, which misses the bar of 25%, and the other methods' were 46 to 68% over. The search was widened after the first comparison, in which HSE06 had a factor of 14 and 61%. The four are from one study, by way of a later paper's figure, of films rich in H whose ratio we took to be 1:1:1, and don't lie on one line: deuterium's slope up to 200 °C is 0.89 eV, and H's from 300 °C is 1.29. In crystalline ZnO, where we set no bar as measured slopes disagree, HSE06's diffusivity at 300 °C was about 85 times two measured ones, which traps may lower. Models of films' anneals and transistors' drift that were built on like calculations have missed their tests against measurements.", "cell": {"atoms": "Ga72 O108", "side_Å": 12.87, "film's_density_g/cm³": 5.26}, "site": "cell 5, site 112, an O that was chosen at random, apart from its cell's others", "charges": [{"charge": "+1", "start": {"hydrogen_is": "a hydroxyl", "hydrogen": [{"nearest_O_Å": 0.976, "next_O_Å": 1.94, "between_those_O_Å": 2.79, "nearest_O's_metals": "Ga at 1.88 Å (4 O), Ga at 1.94 Å (5 O)", "Bader_charge_e": 0.62}]}, "search": "22 relaxations at neighbouring places, 35 NEBs and 46 saddles", "hops": [{"hop": "the proton moves to another O", "saddles_on_the_way": 2, "H_moves_Å": [2.84], "film's_change": {"furthest_move": "Ga by 1.13 Å", "move_over_0.5_Å": "1 Ga", "bonds_broken": "1 Ga–O", "bonds_made": "2 Ga–O"}, "saddle": {"its_unstable_mode_moves_most": "Ga", "hydrogen": [{"nearest_O_Å": 1.078, "next_O_Å": 1.35, "between_those_O_Å": 2.42, "nearest_O's_metals": "Ga at 1.91 Å (4 O), Ga at 1.93 Å (5 O), Ga at 2.25 Å (5 O)", "Bader_charge_e": 0.61}], "atoms_within_3.5_Å_of_the_moving_H_xyz": "H 0.00 0.00 0.00; O -0.25 1.00 -0.33; O 0.23 -1.31 0.22; Ga -0.92 0.51 -2.05; Ga 1.93 -1.04 -0.76; Ga -1.37 1.59 1.13; Ga -1.98 -1.54 -0.14; O -2.27 -0.18 1.05; Ga 1.00 -1.34 1.92; O 2.45 0.80 -0.63; Ga 1.52 2.19 0.40; O -1.62 -1.21 -1.92; O 1.01 -1.29 -2.42; O 0.30 2.27 1.83; O 2.66 -0.87 1.26; O -0.03 -0.55 3.19; O 0.34 1.15 -3.12", "imaginary_wavenumber_cm⁻¹": 126}, "end": {"hydrogen_is": "a hydroxyl", "hydrogen": [{"nearest_O_Å": 1.006, "next_O_Å": 1.54, "between_those_O_Å": 2.53, "nearest_O's_metals": "Ga at 1.93 Å (4 O), Ga at 1.94 Å (5 O), Ga at 2.28 Å (5 O)", "Bader_charge_e": 0.61}]}, "end_over_the_start_eV": {"r²SCAN": 0.73, "HSE06": 0.76, "DD-PBE0": 0.78, "HISS": 0.81, "HSE06, relaxed": 0.75}, "barrier_eV": {"r²SCAN": 0.92, "HSE06": 0.95, "DD-PBE0": 0.98, "HISS": 1.04, "HSE06, relaxed": 0.95}, "barrier's_range_across_methods": {"eV": 0.11, "percent_of_their_mean": 11}, "zero-point_change_eV": -0.04, "rates": {"100 °C": {"prefactor_THz": 11.0, "log10_of_the_rate_per_second": {"r²SCAN": 0.5, "HSE06": 0.2, "DD-PBE0": -0.2, "HISS": -1.0, "HSE06, relaxed": 0.2}, "range_in_decades": 1.5, "H's_rate_over_D's": 1.6}, "250 °C": {"prefactor_THz": 6.8, "log10_of_the_rate_per_second": {"r²SCAN": 3.9, "HSE06": 3.7, "DD-PBE0": 3.4, "HISS": 2.9, "HSE06, relaxed": 3.7}, "range_in_decades": 1.1, "H's_rate_over_D's": 1.4}, "400 °C": {"prefactor_THz": 5.1, "log10_of_the_rate_per_second": {"r²SCAN": 5.8, "HSE06": 5.6, "DD-PBE0": 5.4, "HISS": 5.0, "HSE06, relaxed": 5.6}, "range_in_decades": 0.8, "H's_rate_over_D's": 1.3}}}, {"hop": "the proton moves to another O", "saddles_on_the_way": 1, "H_moves_Å": [0.97], "film's_change": {"furthest_move": "Ga by 1.14 Å", "move_over_0.5_Å": "2 Ga", "bonds_broken": "2 Ga–O", "bonds_made": "3 Ga–O"}, "saddle": {"its_unstable_mode_moves_most": "H", "hydrogen": [{"nearest_O_Å": 1.217, "next_O_Å": 1.26, "between_those_O_Å": 2.44, "nearest_O's_metals": "Ga at 1.94 Å (4 O), Ga at 1.97 Å (4 O), Ga at 2.12 Å (5 O)", "Bader_charge_e": 0.63}], "atoms_within_3.5_Å_of_the_moving_H_xyz": "H 0.00 0.00 0.00; O 0.01 1.01 0.68; O -0.28 -0.79 -0.95; Ga -1.93 1.33 0.48; Ga -0.78 0.60 -2.31; Ga 1.65 1.99 -0.24; O 0.67 1.73 -1.88; Ga -1.97 -1.78 -0.28; O -1.01 -2.15 1.48; O -2.74 -0.29 0.61; Ga 0.87 -2.10 -1.78; O -1.88 1.76 -1.32; Ga 0.68 1.51 2.42; O 0.89 -0.12 3.13; O 3.08 0.85 -0.71; Ga -0.49 -1.45 3.14", "imaginary_wavenumber_cm⁻¹": 972}, "end": {"hydrogen_is": "a hydroxyl", "hydrogen": [{"nearest_O_Å": 0.982, "next_O_Å": 1.84, "between_those_O_Å": 2.75, "nearest_O's_metals": "Ga at 1.89 Å (4 O), Ga at 2.01 Å (5 O)", "Bader_charge_e": 0.62}]}, "end_over_the_start_eV": {"r²SCAN": 0.61, "HSE06": 0.67, "DD-PBE0": 0.7, "HISS": 0.75, "HSE06, relaxed": 0.64}, "barrier_eV": {"r²SCAN": 0.94, "HSE06": 1.06, "DD-PBE0": 1.15, "HISS": 1.31, "HSE06, relaxed": 1.03}, "barrier's_range_across_methods": {"eV": 0.37, "percent_of_their_mean": 34}, "zero-point_change_eV": -0.18, "rates": {"100 °C": {"prefactor_THz": 22000.0, "log10_of_the_rate_per_second": {"r²SCAN": 3.6, "HSE06": 2.0, "DD-PBE0": 0.8, "HISS": -1.4, "HSE06, relaxed": 2.5}, "range_in_decades": 5.0, "H's_rate_over_D's": 4.7}, "250 °C": {"prefactor_THz": 4700.0, "log10_of_the_rate_per_second": {"r²SCAN": 6.6, "HSE06": 5.4, "DD-PBE0": 4.6, "HISS": 3.0, "HSE06, relaxed": 5.8}, "range_in_decades": 3.6, "H's_rate_over_D's": 3.0}, "400 °C": {"prefactor_THz": 2200.0, "log10_of_the_rate_per_second": {"r²SCAN": 8.3, "HSE06": 7.4, "DD-PBE0": 6.7, "HISS": 5.5, "HSE06, relaxed": 7.6}, "range_in_decades": 2.8, "H's_rate_over_D's": 2.4}}, "notes": ["Its prefactor is unusually large, as the modes are much softer at the saddle. The harmonic rate may be too high."]}, {"hop": "the proton moves to another O", "saddles_on_the_way": 1, "H_moves_Å": [1.99], "film's_change": {"furthest_move": "O by 0.73 Å", "move_over_0.5_Å": "3 O and 1 Ga", "bonds_broken": "1 Ga–O", "bonds_made": "2 Ga–O"}, "saddle": {"its_unstable_mode_moves_most": "H", "hydrogen": [{"nearest_O_Å": 1.156, "next_O_Å": 1.26, "between_those_O_Å": 2.39, "nearest_O's_metals": "Ga at 1.84 Å (4 O), Ga at 1.86 Å (4 O)", "Bader_charge_e": 0.64}], "atoms_within_3.5_Å_of_the_moving_H_xyz": "H 0.00 0.00 0.00; O 0.28 -0.06 1.12; O -0.06 0.31 -1.22; Ga 1.89 0.75 0.72; Ga -1.29 1.93 -0.57; Ga -1.50 -0.88 -1.64; O -0.82 -2.31 -0.49; O -2.43 0.40 -0.58; O -0.64 2.57 1.07; Ga 0.42 0.30 2.94; O 2.97 -0.50 -0.06; Ga 0.72 1.38 -2.71; O 2.34 1.66 -1.63; O -0.22 2.79 -1.79; O 2.14 2.58 0.75; Ga -3.31 0.08 0.98", "imaginary_wavenumber_cm⁻¹": 714}, "end": {"hydrogen_is": "a hydroxyl", "hydrogen": [{"nearest_O_Å": 0.987, "next_O_Å": 1.61, "between_those_O_Å": 2.58, "nearest_O's_metals": "Ga at 1.90 Å (5 O), Ga at 1.93 Å (6 O)", "Bader_charge_e": 0.62}]}, "end_over_the_start_eV": {"r²SCAN": 0.87, "HSE06": 0.78, "DD-PBE0": 0.73, "HISS": 0.68, "HSE06, relaxed": 0.79}, "barrier_eV": {"r²SCAN": 1.14, "HSE06": 1.1, "DD-PBE0": 1.09, "HISS": 1.11, "HSE06, relaxed": 1.1}, "barrier's_range_across_methods": {"eV": 0.06, "percent_of_their_mean": 5}, "zero-point_change_eV": -0.08, "rates": {"100 °C": {"prefactor_THz": 40.0, "log10_of_the_rate_per_second": {"r²SCAN": -1.8, "HSE06": -1.2, "DD-PBE0": -1.1, "HISS": -1.4, "HSE06, relaxed": -1.3}, "range_in_decades": 0.8, "H's_rate_over_D's": 4.0}, "250 °C": {"prefactor_THz": 15.0, "log10_of_the_rate_per_second": {"r²SCAN": 2.2, "HSE06": 2.6, "DD-PBE0": 2.7, "HISS": 2.5, "HSE06, relaxed": 2.6}, "range_in_decades": 0.5, "H's_rate_over_D's": 2.7}, "400 °C": {"prefactor_THz": 8.9, "log10_of_the_rate_per_second": {"r²SCAN": 4.4, "HSE06": 4.7, "DD-PBE0": 4.8, "HISS": 4.6, "HSE06, relaxed": 4.7}, "range_in_decades": 0.4, "H's_rate_over_D's": 2.2}}}]}, {"charge": "−1", "start": {"hydrogen_is": "H on metal", "hydrogen": [{"nearest_O_Å": 2.479, "its_metals": "Ga at 1.54 Å (3 O)", "Bader_charge_e": -0.41}]}, "search": "41 relaxations at neighbouring places, 21 NEBs and 23 saddles", "ionising": "It can give electrons to the conduction band, as it becomes a hydroxyl. In r²SCAN the lowest such way found has its top 2.03 eV over the start. That is only an upper bound, and has no rate, since the band lies well over its true edge at this k-point.", "hops": [{"hop": "H moves among the metals", "saddles_on_the_way": 3, "at_the_highest": "a rearrangement on the way", "H_moves_Å": [2.47], "film's_change": {"furthest_move": "O by 1.89 Å", "move_over_0.5_Å": "2 O", "bonds_broken": "3 Ga–O", "bonds_made": "2 Ga–O"}, "saddle": {"its_unstable_mode_moves_most": "O", "hydrogen": [{"nearest_O_Å": 2.429, "its_metals": "Ga at 1.59 Å (4 O), Ga at 2.15 Å (4 O)", "Bader_charge_e": -0.47}], "moving_O's_metals": "Ga at 2.02 Å (4 O), Ga at 2.04 Å (5 O), Ga at 2.22 Å (5 O)", "atoms_within_3.5_Å_of_the_moving_O_xyz": "O 0.00 0.00 0.00; Ga -1.76 0.59 0.79; Ga -0.14 -1.75 1.04; Ga -1.00 0.48 -1.93; Ga 0.83 2.23 -0.02; H -1.07 2.01 0.96; O -1.83 -1.09 1.56; O -2.54 0.12 -0.89; O 0.45 -0.48 -2.63; O -0.34 2.23 -1.55; Ga 1.40 -1.75 -1.65; O 0.92 -2.72 -0.16; O 2.91 -0.74 -1.08; O 1.47 2.21 1.78; O 2.87 -0.38 1.76; O 0.65 -1.87 2.76", "imaginary_wavenumber_cm⁻¹": 98}, "end": {"hydrogen_is": "H on metal", "hydrogen": [{"nearest_O_Å": 2.402, "its_metals": "Ga at 1.69 Å (4 O), Ga at 1.88 Å (4 O)", "Bader_charge_e": -0.5}]}, "end_over_the_start_eV": {"r²SCAN": -0.22, "HSE06": -0.26, "DD-PBE0": -0.28, "HISS": -0.34, "HSE06, relaxed": -0.26}, "barrier_eV": {"r²SCAN": 0.44, "HSE06": 0.45, "DD-PBE0": 0.49, "HISS": 0.54, "HSE06, relaxed": 0.45}, "barrier's_range_across_methods": {"eV": 0.1, "percent_of_their_mean": 20}, "zero-point_change_eV": -0.04, "other_saddles_that_slow_it": [{"over_r²SCAN's_highest_eV": {"r²SCAN": -0.11, "HSE06": -0.15, "DD-PBE0": -0.19, "HISS": -0.27}, "imaginary_wavenumber_cm⁻¹": 84, "zero-point_change_eV": -0.01, "prefactor_THz": {"100 °C": 71.0, "250 °C": 78.0, "400 °C": 80.0}}, {"over_r²SCAN's_highest_eV": {"r²SCAN": -0.12, "HSE06": -0.18, "DD-PBE0": -0.23, "HISS": -0.28}, "imaginary_wavenumber_cm⁻¹": 237, "zero-point_change_eV": -0.03, "prefactor_THz": {"100 °C": 78.0, "250 °C": 66.0, "400 °C": 60.0}}], "rates": {"100 °C": {"prefactor_THz": 190.0, "log10_of_the_rate_per_second": {"r²SCAN": 8.3, "HSE06": 8.2, "DD-PBE0": 7.7, "HISS": 7.0, "HSE06, relaxed": 8.2}, "range_in_decades": 1.2, "H's_rate_over_D's": 1.0}, "250 °C": {"prefactor_THz": 170.0, "log10_of_the_rate_per_second": {"r²SCAN": 9.9, "HSE06": 9.8, "DD-PBE0": 9.5, "HISS": 9.1, "HSE06, relaxed": 9.9}, "range_in_decades": 0.8, "H's_rate_over_D's": 1.1}, "400 °C": {"prefactor_THz": 160.0, "log10_of_the_rate_per_second": {"r²SCAN": 10.7, "HSE06": 10.7, "DD-PBE0": 10.5, "HISS": 10.2, "HSE06, relaxed": 10.7}, "range_in_decades": 0.6, "H's_rate_over_D's": 1.1}}, "notes": ["Its rates, and H's over D's (in r²SCAN), count the other saddles given too, while the barrier and the prefactor beside them are those of r²SCAN's highest alone. A height over it is from single points at both saddles, as the search left them, with spin tested only at a narrow gap. Relaxed HSE06 takes HSE06's."]}, {"hop": "from H on metal to a hydroxyl", "saddles_on_the_way": 1, "H_moves_Å": [2.71], "film's_change": {"furthest_move": "O by 1.09 Å", "move_over_0.5_Å": "2 O and 3 Ga", "bonds_broken": "2 Ga–O", "bonds_made": "2 Ga–O"}, "saddle": {"its_unstable_mode_moves_most": "H", "hydrogen": [{"nearest_O_Å": 1.238, "next_O_Å": 2.79, "between_those_O_Å": 3.76, "nearest_O's_metals": "Ga at 1.85 Å (4 O), Ga at 1.94 Å (5 O)", "Bader_charge_e": 0.2}], "atoms_within_3.5_Å_of_the_moving_H_xyz": "H 0.00 0.00 0.00; O -0.65 -1.04 0.16; Ga 0.58 1.63 -0.13; Ga -2.38 -0.55 0.60; O 1.30 1.77 1.73; Ga -1.63 -0.07 -2.36; O -0.09 -1.12 -2.65; O -1.01 1.68 -2.11; O 2.39 -1.44 -1.17; Ga -0.71 -2.78 1.03; O 2.38 -1.04 1.68; Ga 0.86 -2.46 -1.72; O 2.20 2.19 -0.98; O -3.01 -0.59 -1.14; O -0.29 3.34 0.05; Ga 2.77 0.66 2.01", "imaginary_wavenumber_cm⁻¹": 929}, "end": {"hydrogen_is": "a hydroxyl", "hydrogen": [{"nearest_O_Å": 0.982, "next_O_Å": 1.79, "between_those_O_Å": 2.75, "nearest_O's_metals": "Ga at 1.95 Å (5 O), Ga at 2.10 Å (5 O)", "Bader_charge_e": 0.61}], "trapped_electrons": {"of_the_highest_filled_level": "Ga with 3 O has 25% (and gains 0.69 e), Ga with 4 O has 17% (and gains 0.49 e)", "closest_of_those_metals": "Ga–Ga at 2.71 Å, against 3.46 in the perfect film"}}, "end_over_the_start_eV": {"r²SCAN": 0.41, "HSE06": 0.3, "DD-PBE0": 0.34, "HISS": 0.4, "HSE06, relaxed": 0.3}, "barrier_eV": {"r²SCAN": 1.31, "HSE06": 1.31, "DD-PBE0": 1.35, "HISS": 1.4, "HSE06, relaxed": 1.29}, "barrier's_range_across_methods": {"eV": 0.1, "percent_of_their_mean": 8}, "zero-point_change_eV": -0.08, "rates": {"100 °C": {"prefactor_THz": 2000.0, "log10_of_the_rate_per_second": {"r²SCAN": -2.3, "HSE06": -2.4, "DD-PBE0": -2.9, "HISS": -3.6, "HSE06, relaxed": -2.2}, "range_in_decades": 1.4, "H's_rate_over_D's": 3.1}, "250 °C": {"prefactor_THz": 990.0, "log10_of_the_rate_per_second": {"r²SCAN": 2.4, "HSE06": 2.4, "DD-PBE0": 2.0, "HISS": 1.5, "HSE06, relaxed": 2.5}, "range_in_decades": 1.0, "H's_rate_over_D's": 2.1}, "400 °C": {"prefactor_THz": 710.0, "log10_of_the_rate_per_second": {"r²SCAN": 5.1, "HSE06": 5.1, "DD-PBE0": 4.8, "HISS": 4.4, "HSE06, relaxed": 5.2}, "range_in_decades": 0.8, "H's_rate_over_D's": 1.8}}}]}], "note_on_the_runs": "A run of rough relaxations has up to four, with the time of all and the steps of the longest.", "run_times": ["rough r²SCAN relaxations of a search, in our DFT code, 18 runs (181 atoms): 155 to 657 s each on 8 vCPUs (AMD EPYC, Intel Xeon).", "rough r²SCAN bands, with their saddles and descents, in our DFT code, 56 runs (181 atoms): 149 to 2,183 s each on 8 vCPUs (AMD EPYC, Intel Xeon).", "r²SCAN saddle search and single point, in our DFT code, 6 runs (181 atoms): 302 to 591 s each on 8 vCPUs (AMD EPYC, Intel Xeon).", "single points in HSE06, DD-PBE0, HISS, with the search for lower states, in our DFT code, 10 runs (181 atoms): 36 to 54 s each on one H200.", "HSE06 saddle search and single point, in our DFT code, 5 runs (181 atoms): 24 to 58 s each on one H200.", "r²SCAN relaxation and single point, in our DFT code, 5 runs (181 atoms): 216 to 308 s each on 8 vCPUs (AMD EPYC, Intel Xeon).", "HSE06 relaxation and single point, in our DFT code, 5 runs (181 atoms): 21 to 25 s each on one H200.", "the whole cell's rough r²SCAN force constants, by finite differences, in our DFT code, 7 runs (181 atoms): 171 to 197 s each on one H200.", "the whole cell's rough r²SCAN force constants, by finite differences, in our DFT code, 2 runs (181 atoms): 197 to 231 s each on one H100.", "single points in r²SCAN, HSE06, DD-PBE0, HISS, with the search for lower states, in our DFT code, 3 runs (181 atoms): 42 to 58 s each on one H100."]}